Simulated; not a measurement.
{"formula": "DyCoIn5", "space_group": "P4/mmm", "property": "plasma frequency and Fermi velocity", "method": {"name": "r²SCAN", "program": "Our DFT code and BoltzTraP2 26.3.1", "known_error": "In our tests on 28 metals, its plasma frequencies missed the measured ones by 13% in the median and were mostly too high, most of all in the magnets Fe and FeSn, at 1.7 and 2.6 times the measured."}, "notes": ["BoltzTraP2 interpolated the bands from 324 irreducible k-points. The sums over the Fermi surface are at 300 K, without spin–orbit coupling. The plasma frequency is Drude's, unscreened. All electrons are taken to have one mean free path λ, which isn't calculated. Correlations that make electrons heavier are left out.", "The remaining notes are on the crystal's structure and ground state.", "Dy is calculated as trivalent, with its 4f electrons held in the core, so their moment and levels are left out. Its PAW file is pslibrary's, regenerated with an added f projector that was set by agreement with VASP."], "structure": {"cell": {"a": 4.537, "c": 7.435}, "sites": [["Dy", "1a", 0, 0, 0], ["Co", "1b", 0, 0, 0.5], ["In", "1c", 0.5, 0.5, 0], ["In", "4i", 0, 0.5, 0.3072]], "relaxed_in": "r²SCAN", "starting_structure": "a calculated one from the Materials Project"}, "values": {"plasma_frequency_eV": 4.42, "rms_fermi_velocity_1e5_m_per_s": 7.4, "resistivity_times_mean_free_path_1e-16_ohm_m2": 19.2, "lowest_plasma_frequency_eV": 3.48, "highest_plasma_frequency_eV": 4.83, "resistivity_times_mean_free_path_along_best_axis_1e-16_ohm_m2": 16.3, "resistivity_times_mean_free_path_along_worst_axis_1e-16_ohm_m2": 29.4}, "ground_state": {"method": "r²SCAN", "program": "our DFT code", "energy_above_hull_meV_per_atom": 0, "magnetic_order_without_4f_moments": "none"}, "notes_on_the_results": {"notes": ["The plasma frequency is 4.83 eV in the ab plane and 3.48 along c, with a root mean square of 4.42. On their own k-mesh, these sums have 0.30 states per eV and atom at the Fermi level.", "The resistivity times λ is 16.3 × 10⁻¹⁶ Ω m² in the ab plane and 29.4 along c, with a harmonic mean of 19.2."]}, "run_times": {"this_property": ["Our DFT code, r²SCAN single point with band energies, 2 runs (7 atoms, 294 k-points): 12 s (bands at 63 k-points) and 17 s (bands at 144 k-points) on 4 vCPUs (AMD EPYC).", "Our DFT code, r²SCAN single point with band energies, 3 runs (7 atoms, 294 k-points): from 9 s (bands at 324 k-points) to 12 s (bands at 320 k-points) on 16 vCPUs (AMD EPYC), summing to 31 s.", "BoltzTraP2, band interpolation and Boltzmann transport, 3 runs (7 atoms, 5 bands): from 5 s (63 irreducible k-points) to 7 s (324 irreducible k-points) on 4 vCPUs (AMD EPYC), summing to 18 s.", "Together these used 11 vCPU-minutes."]}}